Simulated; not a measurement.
{"formula": "YFeSi2", "space_group": "P2_1/m", "property": "magnetic moments under pressure", "method": {"name": "r²SCAN, from cells of slightly less and more volume with the shape and atoms relaxed, at 0 K", "program": "dft", "known_error": "In our tests of r²SCAN on three strongly magnetic metals, the net moment's fall with pressure was within 12% of the measured one in two of them, but three times too small in YFe₂, and in 29 crystals whose d ln m/d ln V was 1 or more, another meta-GGA found no magnetic order in half, and typically differed by a factor of two in the rest."}, "notes": ["The remaining notes are on the crystal's structure and ground state.", "r²SCAN can give a metal moments that are too large, or that the real one lacks, and can choose the wrong order."], "caution": "The crystal's structure or ground state is in some doubt; see the notes after the results.", "values": {"log_moment_slope_with_log_volume": null, "hydrostatic_bulk_modulus_GPa": 112}, "structure": {"cell": {"a": 4.258, "b": 3.951, "c": 7.924, "beta": 103.4}, "sites": [["Y", "2e", 0.1045, 0.25, 0.207], ["Fe", "2e", 0.3849, 0.25, 0.6095], ["Si", "2e", 0.4562, 0.25, 0.9017], ["Si", "2e", 0.8291, 0.25, 0.506]], "relaxed_in": "r²SCAN", "starting_structure": "a guess, made by putting other elements into a known structure and scaling its cell"}, "ground_state": {"method": "r²SCAN", "program": "dft", "energy_above_hull_meV_per_atom": 0, "magnetic_order": "antiferromagnetic"}, "notes_on_the_results": {"notes": ["With 2% less and more volume (steps of 0.02 in ln V), and the shape and atoms relaxed, in the same magnetic order, the pressure changes by +2.38 and −2.10 GPa, which is a bulk modulus of 112 GPa. Each 1% of volume changes a by 0.33%, b by 0.25% and c by 0.39%, and the angles too.", "The moments are lost when squeezed, so no slope is given. From the squeezed cell to the stretched one, the integral of the spin density's size is 0.000, 0.178 and 0.266 μB per atom.", "The remaining notes are on the crystal's structure and ground state.", "The crystal's relaxation began in space group Cmcm with 8 atoms in the primitive cell, and didn't keep that symmetry.", "Learned potentials relaxed some other structures of this formula and put them higher, and DFT didn't calculate them, so one may still be lower.", "Against the structure on which the magnetic orders were first compared, the lowest one's relaxation strains the crystal by up to 1.9% and shifts atoms by up to 0.34 Å."]}, "run_times": {"this_property": ["r²SCAN relaxation in a fixed cell, 11 runs (16 atoms, 350 k-points, spin-polarised): from 41 s (3 steps) to 2.4 min (5 steps) on 16 vCPUs, summing to 17 min."]}}